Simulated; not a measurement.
{"formula": "BaSrSi2", "space_group": "Amm2", "property": "Bader charges", "method": {"name": "r²SCAN, with Bader's analysis of the density", "program": "our DFT code", "known_error": "In our tests on over 100 crystals, our DFT code's and VASP's mean charges of an element differed by 0.01 e in the median, and by about 0.3 e at most, in perchlorates, where our DFT code's match a calculation with all the electrons."}, "notes": ["Sites are numbered by element in the order of the structure's list, and are given only where an element's atoms differ by 0.05 e or more.", "A Bader charge is not an oxidation state: in a salt it's usually smaller, and in an alloy it also counts how the atoms share the space.", "Our own script averages the atoms' charges, and gives any maximum of the density on a bond between two like atoms of a non-metal or metalloid to those atoms.", "Electrons between the atoms, as in an electride, count as an atom's unless the density has a maximum there."], "caution": "The crystal's structure or ground state is in some doubt; see the notes after the results.", "structure": {"cell": {"a": 4.099, "b": 4.933, "c": 11.8}, "sites": [["Ba", "2a", 0, 0, 0], ["Sr", "2b", 0.5, 0, 0.2758], ["Si", "2a", 0, 0, 0.7056], ["Si", "2b", 0.5, 0, 0.5855]], "relaxed_in": "r²SCAN", "starting_structure": "a calculated one from the Open Quantum Materials Database"}, "values": {"mean_charges_e": {"Ba": 1.09, "Sr": 1.3, "Si": -1.2}, "charges_of_unlike_sites_e": {"Si1": -1.23, "Si2": -1.17}, "mean_basin_volumes_Å3": {"Ba": 30.1, "Sr": 22.3, "Si": 33.4}}, "ground_state": {"method": "r²SCAN", "program": "our DFT code", "energy_above_hull_meV_per_atom": 12, "magnetic_order": "none"}, "notes_on_the_results": {"notes": ["The remaining notes are on the crystal's structure and ground state.", "Another structure of this formula, one from our own calculations in space group Pmmn, lies 11 meV per atom below the crystal."]}, "run_times": {"this_property": ["Our DFT code, r²SCAN single point with Bader charges (4 atoms, 1,760 k-points): 29 s on 4 vCPUs (AMD EPYC)."]}}